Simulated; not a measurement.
{"formula": "Mg6PtIn2", "space_group": "P-62m", "property": "orbital make-up of the electronic states", "method": {"name": "r²SCAN, with Löwdin's projections of the states", "program": "our DFT code", "known_error": "In our tests on 61 crystals, our DFT code and VASP agreed within 0.05 eV on a centre and 1 point on a share nine times in ten, but another choice of orbitals often changes a share by 10 to 60% of itself, and typically moves a centre by 0.1 eV, or by 0.3 for an early metal's d and 0.7 for a metal's p."}, "notes": ["Our DFT code projects the states on free atoms' orbitals, made orthogonal by Löwdin's method, and our own script averages over energy, so counts and shares are approximate.", "A shell's centre is the mean energy of the middle 80% of its filled states, over all its element's atoms, and its marks are the means around their 10% and 90% points. Its count includes its share of the bonds, so a formally empty shell has one too.", "Energies are from the Fermi level, and states are counted down to −12 eV, or −17 for In 5s and In 5p. A shell may have gaps between its marks, so its centre is a mean and needn't be a level. Weight in a distant band can pull a mark far out, and the centre too.", "Densities of states are of both spins, and are converged to about 5%, except beside narrow peaks and in dips. Those at the Fermi level are averaged over about 0.1 eV, so beside a steep edge they take in its tail.", "These states are calculated without spin–orbit coupling, which would split In 5p and Pt 5d."], "caution": "Some of these results are doubtful; see the notes after them.", "values": {"filled_shells": {"Pt 5d": {"electrons_per_atom": 9.5, "centre_eV": -3.42, "lower_mark_eV": -4.2, "upper_mark_eV": -2.3}, "In 5s": {"electrons_per_atom": 1.6, "centre_eV": -5.53, "lower_mark_eV": -7.9, "upper_mark_eV": -1.7}, "In 5p": {"electrons_per_atom": 3.3, "centre_eV": -2.46, "lower_mark_eV": -5.5, "upper_mark_eV": -0.5}}, "states_at_the_fermi_level_per_eV_per_atom": 0.35, "mean_states_per_eV_per_atom_in_ranges_from_the_fermi_level": {"−1.5 to 0 eV": 0.37, "−0.3 to 0 eV": 0.33, "0 to 0.3 eV": 0.32, "0 to 1.5 eV": 0.31}, "shares_at_the_fermi_level_percent": {"In 5p": 42, "Pt 5d": 4, "In 5s": 3, "the rest": 50}, "states_at_the_fermi_level_per_eV_per_atom_of_its_element": {"Pt 5d": 0.13, "In 5s": 0.051, "In 5p": 0.66}}, "structure": {"cell": {"a": 8.004, "c": 3.426}, "sites": [["Mg", "3f", 0.362, 0, 0], ["Mg", "3g", 0.7454, 0, 0.5], ["Pt", "1a", 0, 0, 0], ["In", "2d", "1/3", "2/3", 0.5]], "relaxed_in": "r²SCAN", "starting_structure": "a calculated one from the Alexandria database"}, "ground_state": {"method": "r²SCAN", "program": "our DFT code", "energy_above_hull_meV_per_atom": 0, "magnetic_order": "none"}, "notes_on_the_results": {"notes": ["Within 1.5 eV of the Fermi level the density of states, per eV and atom and averaged over about 0.1 eV, is highest (0.47) at −0.85 eV. Within 1.5 eV of the Fermi level it is lowest (0.24) at +1.20 eV.", "The rest of the states lies in shells that aren't named, such as most elements' outer s, or in no orbital, as between the atoms. At the Fermi level it is so large that the named shells are a poor description. Most metals' empty p shells aren't projected on, so their neighbours' counts and shares take in part of that weight."]}, "run_times": {"this_property": ["Our DFT code, r²SCAN single point with density of states (9 atoms, 250 k-points, 1,900-point k-mesh for the density of states): 17 s on 16 vCPUs (AMD EPYC)."]}}